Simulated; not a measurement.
{"formula": "Cs3Rb3VBr8", "space_group": "R-3m", "property": "relaxed structure and formation energy", "method": {"name": "r²SCAN+U+rVV10 (U = 1 eV on V)", "program": "dft", "known_error": "On oxides and halides with a U in our tests, it missed measured formation enthalpies by 0.03 eV per atom and volumes by 2% on average. Its competing phases and elements may have used any of our builds. Put on one zero, their energies agreed within 0.13 meV per atom in nine of ten, but about one magnetic run in fifty ended in another state."}, "notes": ["A learned potential took the relaxation's first steps, and DFT finished it. No distortion of lower symmetry was looked for, except any that an order of spins or orbitals brings, so the crystal may be unstable against one.", "The hull is built from a list of measured and predicted phases of these elements, in the same method. Most of those were relaxed by a learned potential and then loosely by DFT, which in a few left the potential's cell as it was.", "The energies of the metals with a U, and of O₂, F₂ and Cl₂, each have a shift that is fitted to measured formation enthalpies.", "A label such as Br1 counts that element's sites, in the structure's order.", "The formation energy is relative to bcc Cs, bcc Rb, V's fitted energy and solid Br₂.", "Our list of phases has no other structure of this formula, so none was compared.", "In our tests on five chlorides and bromides, the gap in r²SCAN with a U was up to 1.5 eV too narrow.", "r²SCAN+U+rVV10 can choose the wrong magnetic order, or give one to a crystal that really has none."], "caution": "Some of these results are doubtful; see the notes after them.", "values": {"formation_energy_eV_per_atom": -1.81, "energy_above_hull_meV_per_atom": 72, "band_gap_eV": 2.78, "gap_is_direct": false, "least_direct_gap_eV": 2.86, "density_g_per_cm3": 3.43, "volume_Å3_per_atom": 43.43, "magnetic_order": "ferromagnetic", "kind_of_order_is_decided_in_this_method": false, "net_moment_μB_per_formula_unit": 3.0, "dimensions_of_bonding": 3, "is_polar": false, "nearest_neighbours_Å": {"V–Br": 2.72, "Rb–Br": 3.36, "Cs–Br": 3.53}, "neighbours": {"Cs": "6 Br (2 at 3.53 and 4 at 3.59 Å)", "Rb": "6 Br (2 at 3.36 and 4 at 3.44 Å) [RbBr₆ octahedron, angles 68 to 112°]", "V": "6 Br at 2.72 Å [VBr₆ octahedron]", "Br1": "3 Rb at 3.36 Å and 3 Cs at 3.53 Å", "Br2": "1 V at 2.72 Å, 2 Rb at 3.44 Å and 2 Cs at 3.59 Å"}, "lowest_mixture_of_other_formulas": [{"formula": "RbBr", "space_group": "Pm-3m", "share_of_atoms": 0.4, "formation_energy_eV_per_atom": -1.985, "structure_is_from": "the Materials Project"}, {"formula": "CsVBr3", "space_group": "P6_3/mmc", "share_of_atoms": 0.333, "formation_energy_eV_per_atom": -1.617, "structure_is_from": "the Materials Project"}, {"formula": "CsBr", "space_group": "Pm-3m", "share_of_atoms": 0.267, "formation_energy_eV_per_atom": -2.06, "structure_is_from": "the Materials Project"}], "energy_above_that_mixture_meV_per_atom": 72}, "structure": {"cell": {"a": 9.583, "c": 24.576}, "sites": [["Cs", "9d", 0.5, 0, 0.5], ["Rb", "9e", 0.5, 0, 0], ["V", "3a", 0, 0, 0], ["Br", "6c", 0, 0, 0.2557], ["Br", "18h", 0.1345, 0.8655, 0.0633]], "relaxed_in": "r²SCAN+U+rVV10 (U = 1 eV on V)", "before_relaxation": {"source": "a calculated one from the Alexandria database", "space_group": "R-3m", "cell": {"a": 9.813, "c": 24.832}, "sites": [["Cs", "9d", 0.5, 0, 0.5], ["Rb", "9e", 0.5, 0, 0], ["V", "3a", 0, 0, 0], ["Br", "6c", 0, 0, 0.2551], ["Br", "18h", 0.1319, 0.8681, 0.0626]]}}, "notes_on_the_results": {"notes": ["The RbBr in the mixture lies 3 meV per atom below its usual form, which is in space group Fm-3m (COD 9009737).", "The magnetic order is undecided, since the lowest states are too close to rank with confidence. The spins lie 9.6 Å or more apart and hardly couple, so they would be paramagnetic at all but the lowest temperatures.", "Occupations of the d shells' natural orbitals, out of 1 for each spin, with U = 1 eV on V: V, majority 0.99 × 3, 0.15 × 2 and minority 0.11 × 2, 0.03 × 3.", "The band gap is indirect, from the zone-boundary point k = (0, 0.5, 1) to Γ. Both edges of the gap belong to the majority spin. The least direct gap within one spin lies at Γ. Here k is in the reciprocal axes of the conventional cell."]}, "run_times": {"relaxation_and_ground_state": ["The learned potential PET-OMat, first guess at the structure, which DFT may not use (15 atoms): 8 s on 4 vCPUs (Intel Xeon).", "r²SCAN+U+rVV10 single point, 3 runs (spin-polarised): from 19 s (15 atoms, 2×2×2 k-mesh, light settings) to 27 s (30 atoms, 4 k-points, light settings) on 4 vCPUs (Intel Xeon), summing to 71 s.", "r²SCAN+U+rVV10 single point, 2 runs (30 atoms, 4 k-points, spin-polarised, light settings): 9 to 16 s each on 16 vCPUs (Intel Xeon).", "r²SCAN+U+rVV10 relaxation, 3 runs (spin-polarised): from 7 s (15 atoms, 4×4×4 k-mesh, 2 steps) to 22 s (30 atoms, 32 k-points, 2 steps) on 16 vCPUs, summing to 47 s.", "r²SCAN+U+rVV10 single point (15 atoms, 2×2×2 k-mesh, light settings): 68 s on 4 vCPUs (Intel Xeon).", "r²SCAN+U+rVV10 single point with band energies, 2 runs (15 atoms, 4×4×4 k-mesh, spin-polarised): 29 s (bands at 9 k-points) and 35 s (bands at 26 k-points) on 16 vCPUs (Intel Xeon).", "Together these used 46 vCPU-minutes."]}}